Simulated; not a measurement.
{"formula": "ZnCrF5", "space_group": "C2/c", "property": "refractive index and optical absorption", "method": {"name": "r²SCAN+U by independent particles, moved to HSE06's gap, without excitons, local fields, phonons or spin–orbit coupling", "program": "dft", "known_error": "We have no test on magnets, and in our tests on 54 other crystals with direct gaps over 1.2 eV, it missed the refractive index measured below the gap by 3% on average."}, "notes": ["In a magnet one shift for all transitions is crude, and those within an ion's own shell, which colour many such crystals, are missing.", "The onsets share the error of HSE06's gap. In our tests on 44 magnetic insulators of 3d metals, HSE06 missed the measured gap, mostly an edge of absorption, by 0.7 eV on average, and was usually too wide.", "Coordinates of k are in the reciprocal axes of the conventional cell.", "The remaining notes are on the crystal's structure and ground state.", "In our tests on five chlorides and bromides, the gap in r²SCAN with a U was up to 1.5 eV too narrow. We have tested no fluoride, whose gap may be several eV too narrow.", "r²SCAN+U can choose the wrong magnetic order, or give one to a crystal that really has none."], "caution": "The crystal's structure or ground state is in some doubt; see the notes after the results.", "structure": {"cell": {"a": 8.346, "b": 6.166, "c": 7.328, "beta": 115.73}, "sites": [["Zn", "4e", 0, 0.4771, 0.25], ["Cr", "4a", 0, 0, 0], ["F", "4e", 0, 0.0996, 0.25], ["F", "8f", 0.0303, 0.3, 0.9646], ["F", "8f", 0.2477, 0.052, 0.6367]], "relaxed_in": "r²SCAN+U (U = 1 eV on Cr)", "starting_structure": "a calculated one from the Materials Project"}, "values": {"refractive_index_at_long_wavelengths": 1.54, "electronic_permittivity": 2.38, "refractive_index_at_589_nm": 1.55, "refractive_index_at_589_nm_by_polarisation": {"at 4° from c": 1.53, "along b": 1.56, "nearly perpendicular to the bc plane": 1.57}, "birefringence_at_long_wavelengths": 0.039, "birefringence_at_589_nm": 0.041, "abbe_number": 59, "onset_of_direct_absorption_at_1_per_μm_eV": 5.35, "onset_above_band_gap_eV": 0.6, "onset_of_direct_absorption_at_10_per_μm_eV": 7.4, "direct_absorption_at_589_nm_per_μm": 0, "efficiency_of_an_ideal_solar_cell_0.5_μm_thick_by_direct_absorption_percent": 0.0}, "ground_state": {"method": "r²SCAN+U", "program": "dft", "energy_above_hull_meV_per_atom": 48, "magnetic_order": "ferromagnetic", "kind_of_order_is_decided_in_this_method": false}, "notes_on_the_results": {"notes": ["Every transition is moved up by 1.74 eV, which makes the least direct gap 4.75 eV, as in HSE06. That is also its band gap.", "The transition across r²SCAN+U's least direct gap, at the zone-boundary point k = (1, 0, 0), is forbidden or nearly so: its Kane energy 2|p|²/m is under 0.01 eV. No transition at that point up to 3.0 eV higher has a mean Kane energy of 1 eV.", "Direct absorption that is under 1 per μm, but can still matter in a thick piece, begins at the least direct gap of 4.75 eV.", "Some polarisation reaches 1 per μm at 5.29 eV, and at 5.67 eV all of them do, a spread of 0.38 eV. The first polarisation lies along c and the last perpendicular to the bc plane, 87° apart.", "Up to 12 eV, the mean ε₂, smoothed by 0.1 eV, has a peak of 2.5 at 9.0 eV.", "The remaining notes are on the crystal's structure and ground state.", "The magnetic order is undecided, since the lowest states are too close to rank with confidence.", "The gap depends on the order: in r²SCAN+U and on the same k-points, another state, with opposed spins and no net moment, has a gap that is 0.50 eV wider."]}, "run_times": {"this_property": ["HSE06 single point with band energies (14 atoms, 45 k-points, bands at 7 k-points, spin-polarised): 47 s on 16 vCPUs (Intel Xeon).", "r²SCAN+U single point with independent-particle optics (14 atoms, 245 k-points, 113 bands, k·p interpolation between the k-points, spin-polarised): 50 s on 16 vCPUs (AMD EPYC).", "r²SCAN+U single point with independent-particle optics (14 atoms, 245 k-points, 1 k-point for the optics, 32 empty bands, spin-polarised): 28 s on 16 vCPUs (AMD EPYC).", "Together these used 33 vCPU-minutes."]}}